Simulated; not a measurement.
{"formula": "La3YCo", "space_group": "C2/m", "property": "Bader charges", "method": {"name": "r²SCAN, with Bader's analysis of the density", "program": "our DFT code", "known_error": "In our tests on over 100 crystals, our DFT code's and VASP's mean charges of an element differed by 0.01 e in the median, and by about 0.3 e at most, in perchlorates, where our DFT code's match a calculation with all the electrons."}, "notes": ["Sites are numbered by element in the order of the structure's list, and are given only where an element's atoms differ by 0.05 e or more.", "A Bader charge is not an oxidation state: in a salt it's usually smaller, and in an alloy it also counts how the atoms share the space.", "Our own script averages the atoms' charges, and gives any maximum of the density on a bond between two like atoms of a non-metal or metalloid to those atoms.", "Electrons between the atoms, as in an electride, count as an atom's unless the density has a maximum there.", "The remaining notes are on the crystal's structure and ground state.", "The crystal's structure is within 0.1 Å of space group Immm.", "r²SCAN puts the magnetic metals Cr, Fe and Co too low in energy beside many of their compounds, so one that has been made can seem unstable, most of all where that element is among its competing phases."], "caution": "The crystal's structure or ground state is in some doubt; see the notes after the results.", "values": {"mean_charges_e": {"La": 0.35, "Y": 0.74, "Co": -1.78}, "charges_of_unlike_sites_e": {"La1": 0.43, "La2": 0.3}, "mean_basin_volumes_Å3": {"La": 34.9, "Y": 29.7, "Co": 25.1}}, "structure": {"cell": {"a": 11.1, "b": 10.341, "c": 7.642, "beta": 133.42}, "sites": [["La", "4i", 0.2023, 0, 0.2063], ["La", "8j", 0.0012, 0.2612, 0.7288], ["Y", "4i", 0.2812, 0, 0.7811], ["Co", "4i", 0.4982, 0, 0.3004]], "relaxed_in": "r²SCAN", "starting_structure": "a calculated one from the Alexandria database"}, "ground_state": {"method": "r²SCAN", "program": "our DFT code", "energy_above_hull_meV_per_atom": 46, "magnetic_order": "none"}, "notes_on_the_results": {"notes": ["The remaining notes are on the crystal's structure and ground state.", "The crystal's relaxation moved far from the starting structure."]}, "run_times": {"this_property": ["Our DFT code, r²SCAN single point with Bader charges (10 atoms, 294 k-points): 26 s on 16 vCPUs (Intel Xeon)."]}}